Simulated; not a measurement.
{"formula": "MoO2", "space_group": "P4_2/mnm", "property": "core-level binding energy in X-ray photoemission", "of": {"line": "Mo 3d5/2"}, "method": {"name": "r²SCAN+U (U = 2.7 eV on Mo) without the valence electrons' spin–orbit coupling, with a core electron lifted to the Fermi level on one atom in a supercell of 48 atoms, and the valence electrons relaxed (ΔSCF)", "program": "dft", "known_error": "We have set no line with a U against a measurement. Without one, r²SCAN's own energies in crystals with a gap were usually too high, by up to 1.3 eV for a 1s line and 3.8 for others."}, "notes": ["The spins were started in the crystal's ferromagnetic order. The calculated moment on Mo, if it is real, would split the line into a multiplet. The hole's spin is lined up with it in the cheaper way, and only that one energy is given. Whether the hole leaves its atom in the same spin state isn't checked.", "The energies are the calculation's own, with no measured line to set their scale. In the supercell, the DFT code's search for a lower state of the electrons was off. Satellites, vibrations and surfaces are left out.", "The remaining notes are on the crystal's structure and ground state.", "r²SCAN+U can choose the wrong magnetic order, or give one to a crystal that really has none."], "caution": "Some of these results are doubtful; see the notes after them.", "structure": {"cell": {"a": 4.655, "c": 3.201}, "sites": [["Mo", "2a", 0, 0, 0], ["O", "4f", 0.3033, 0.3033, 0]], "relaxed_in": "r²SCAN+U (U = 2.7 eV on Mo)", "starting_structure": "a calculated one from the Materials Project"}, "values": {"binding_energy_from_the_fermi_level_eV": 229.18, "counted_from": "the Fermi level"}, "ground_state": {"method": "r²SCAN+U", "program": "dft", "energy_above_hull_meV_per_atom": 0, "magnetic_order": "ferromagnetic"}, "notes_on_the_results": {"notes": ["A magnetic oxide or halide that has no gap here may be a false metal, whose orbitals can rearrange throughout the supercell once the hole lowers the symmetry, and so make the hole too cheap. A cell of 24 atoms gives the same cost within 0.1 eV, which shows no sign of such a rearrangement. It doesn't tell whether the real crystal has a gap.", "The remaining notes are on the crystal's structure and ground state.", "The crystal's relaxation moved far from the starting structure.", "The crystal's relaxation began in space group P2_1/c with 12 atoms in the primitive cell, and ended within 0.03 Å of the higher symmetry of space group P4_2/mnm.", "Learned potentials relaxed some other structures of this formula and put them higher, and DFT didn't calculate them, so one may still be lower.", "The crystal comes out as a metal with its U, which suits insulators: a U favours moments, and an order of charges or orbitals that would open a gap can be missed.", "A U works against bonds between atoms of Mo or W, and favours moments in their place: in our tests with r²SCAN, it removed the pairs of MoO₂'s measured structure, and took the real La₂Mo₂O₇ from 9 to 67 meV per atom above the hull. Here such atoms have moments and lie near enough to bond, so those moments, the structure and any gap may be false, and the crystal may seem more stable than it is."]}, "run_times": {"this_property": ["r²SCAN+U single point, 2 runs (12 atoms, 192 k-points, spin-polarised): 17 to 22 s each on 4 vCPUs (AMD EPYC).", "r²SCAN+U ΔSCF core-level binding energy from a ground state and a core-hole run, 2 runs (spin-polarised): 33 s (24 atoms, 96 k-points) and 1.9 min (48 atoms, 48 k-points) on 16 vCPUs (AMD EPYC).", "r²SCAN single point (12 atoms, 192 k-points, spin-polarised): 22 s on 4 vCPUs (AMD EPYC).", "r²SCAN ΔSCF core-level binding energy from a ground state and a core-hole run (48 atoms, 48 k-points, spin-polarised): 2.1 min on 16 vCPUs (AMD EPYC).", "Together these used 78 vCPU-minutes."]}}